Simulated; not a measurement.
{"fragment": "CH3C(N)NC(CH2)CH2O", "formula": "C5H7N2O", "face": "Cu(111)", "about": "Part of a network of reactions for the thermal atomic layer deposition of Cu on itself. The slab was cut from the crystal at rev-vdW-DF2's lattice (a = 3.608 Å), and is 6.2 Å thick, with its lowest 50% of atoms held. In rev-vdW-DF2's tests of this slab with Cl, CO and an adatom, a finer k-mesh than the energies' moved an energy of adsorption by up to 0.02 eV (1.4%), a wider cell (where the site was the same) by 0.03 eV (2.2%), and more held layers by 0.04 eV (3.0%), where the percentages are of those energies' mean size.", "method": "Plane-wave PAW DFT. rev-vdW-DF2 made the structures and vibrations, from starts that learned potentials proposed, and r²SCAN+rVV10, optB88-vdW and RPBE are single points on those structures. optB88-vdW is close kin to rev-vdW-DF2, so their agreement shows little, and RPBE has no dispersion, so it binds large fragments too weakly. A star marks what is adsorbed. Each fragment is alone in its cell on a clean face, where a film that grows is crowded and rough. Energies are electronic, with no zero-point energy unless they say so. The slab is Cu64, with its lowest 32 atoms held, in a cell of 0.90 nm² by 25 Å, with a dipole correction. Its k-mesh is 2×2 shifted for structures and 4×4 shifted for energies, which are extrapolated from a Gaussian smearing of 0.2 eV. Each energy had a search for lower electronic states. rev-vdW-DF2's also tested for a magnet, and the other methods have spin only where it found one. Free molecules and solids were relaxed in rev-vdW-DF2 too, in cells and meshes of their own, and each method has one cutoff for them and the slab. Atoms count as bonded within 1.22 times the sum of their covalent radii plus 0.1 Å, and hollows of different stacking aren't told apart. Wavenumbers are with the slab held still, so by the reduced mass the stretch of a bond to one of its atoms is too low, by up to about half where that atom is much the lighter.", "search": "The learned potential PET-MAD relaxed 112 starts, which were made by docking it at random sites. It then tried 96 changes to the lowest. Another learned potential relaxed 144 more starts. DFT relaxed 5 of the proposed structures.", "known_errors": ["Against 9 binding energies of H, O and small molecules on Ru, Rh and Ir, derived from measurements, the mean absolute error was 0.33 eV (29% of the mean size) in rev-vdW-DF2, 0.49 (43%) in r²SCAN+rVV10, 0.33 (29%) in optB88-vdW and 0.29 (25%) in RPBE. In rev-vdW-DF2, all of them were too strong. RPBE's error is mostly that of NH₃ and two alkanes, which it binds too weakly or not at all. In rev-vdW-DF2, 7 differences between them of over 0.2 eV (0.61 on average) were 25% off, and 100% had the right sign. So rev-vdW-DF2 missed our pass mark (0.2 eV and 25%, with differences under 50% off and 85% right in sign). Trends between faces are barely tested. No measured case had a halogen, a precursor or a large ligand, or was on Mo or a compound.", "A random 75 early fragments were searched again, about three times as hard and from another seed. In rev-vdW-DF2 that found a state over 0.1 eV lower (3% of a mean formation energy) in 6 of them, by at most 0.8 eV. The larger ones among them had had about 50 to 65 starts on PET-MAD, where later ones have 112."], "first_starts_that_became_something_else_on_PET-MAD": {"cyclo[C(CH2)CH2OC(CH3)(N)N]*": 8, "CH3C(N)NC(CH2)CHO* + H*": 7, "cyclo[C(CH2)(NC(CH3)(N))CH2O]*": 3, "[CH2][C]12([CH2][O])[N][C]1([CH3])[N]2*": 1, "others": 3}, "formation_energy_eV": {"reaction": "5 CH4(g) + H2O(g) + 2 NH3(g) → CH3C(N)NC(CH2)CH2O* + 10.5 H2(g)", "rev-vdW-DF2": 6.93, "r²SCAN+rVV10": 7.3, "optB88-vdW": 6.69, "RPBE": 9.63, "range": "2.94 eV, 38% of their mean size (0.61 eV without RPBE)", "signs": "agree"}, "in_rev-vdW-DF2": {"bonded": "O to 3 Cu; N to 1 Cu; N to 3 Cu", "bonds_to_the_slab_Å": {"O8–Cu(s)": [2.0, 2.01, 2.14], "N9–Cu(s)": [2.01], "N15–Cu(s)": [1.94, 1.96, 2.0]}, "own_bonds_Å": {"C1–C4": 1.34, "C4–C5": 1.52, "C5–O8": 1.43, "C4–N9": 1.41, "N9–C10": 1.34, "C10–C11": 1.5, "C10–N15": 1.35}, "bader_charge_e": -1.43, "bader_charges_e": {"C1": -0.04, "C4": 0.33, "C5": 0.51, "O8": -1.07, "N9": -1.14, "C10": 0.99, "C11": 0.02, "N15": -1.18}, "work_function_eV": {"clean": 5.02, "with_it": 4.05}, "d_band_centre_of_the_bonded_atoms_when_clean_eV": -2.44, "largest_move_of_a_slab_atom_Å": 0.25, "wavenumbers_cm-1": "55 73 96 98 132 144 228 250 263 291 303 345 413 475 521 537 584 679 695 819 858 895 965 977 994 1005 1026 1200 1225 1303 1308 1344 1359 1389 1418 1422 1435 1616 2871 2946 2952 3010 3044 3052 3141", "poses_and_their_eV_above_it_on_the_structures_mesh": [["O to 3 Cu; N to 1 Cu; N to 3 Cu", 0.0], ["C to 1 Cu; O to 2 Cu; N to 3 Cu", 0.05], ["O to 2 Cu; N to 1 Cu; N to 3 Cu", 0.16], ["C to 1 Cu; O to 2 Cu; N to 1 Cu; N to 3 Cu", 0.19], ["O to 3 Cu; N to 1 Cu; N to 3 Cu", 0.2]], "structure_Å": "C1 0.00 0.00 3.89; H2 -0.85 -0.15 4.55; H3 0.88 -0.62 4.04; C4 -0.04 0.92 2.91; C5 -1.26 1.81 2.72; H6 -2.08 1.45 3.36; H7 -1.00 2.85 3.03; O8 -1.70 1.86 1.36; N9 1.00 1.08 1.98; C10 2.15 1.73 2.22; C11 2.44 2.38 3.55; H12 1.56 2.41 4.20; H13 3.25 1.84 4.05; H14 2.80 3.41 3.36; N15 3.09 1.81 1.26; Cu(s) -1.89 0.36 0.04; Cu(s) -3.20 2.70 0.09; Cu(s) -0.56 2.75 -0.03; Cu(s) 0.69 0.42 0.10; Cu(s) 4.50 2.71 0.25; Cu(s) 3.24 0.37 -0.03; Cu(s) 1.94 2.77 -0.08"}, "run_times": ["a search for a fragment's poses with the learned potential PET-MAD (79 atoms): 1,016 s on 16 vCPUs (AMD EPYC).", "relaxations with a learned potential, and not DFT (79 atoms): 41 s on one shared H100.", "rev-vdW-DF2 relaxation of a slab, 6 runs (64 to 79 atoms): 33 to 278 s each on 16 vCPUs (AMD EPYC, Intel Xeon).", "rev-vdW-DF2 single point on a slab, with a search for lower electronic states, 4 runs (64 to 79 atoms): 22 to 466 s each on 16 vCPUs (AMD EPYC).", "r²SCAN+rVV10 single point on a slab, with a search for lower electronic states, 2 runs (64 to 79 atoms): 210 to 372 s each on 16 vCPUs (AMD EPYC, Intel Xeon).", "optB88-vdW single point on a slab, with a search for lower electronic states, 2 runs (64 to 79 atoms): 73 to 250 s each on 16 vCPUs (Intel Xeon).", "RPBE single point on a slab, with a search for lower electronic states, 2 runs (64 to 79 atoms): 50 to 66 s each on 16 vCPUs (AMD EPYC).", "rev-vdW-DF2 force constants of an adsorbate by finite differences in the DFT code, 3 runs (79 atoms): 686 to 1,919 s each on 16 vCPUs (Intel Xeon)."]}